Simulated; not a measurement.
{"formula": "NaPO3", "space_group": "P-1", "property": "spin–orbit splittings at the band edges", "method": {"name": "r²SCAN with spin–orbit coupling", "program": "dft", "known_error": "In our tests on 11 semiconductors with no atom heavier than tellurium, r²SCAN's split-off energies were typically 5% under the measured ones (in Carrier and Wei, arXiv:cond-mat/0403409), while its gaps are usually too narrow, and its spin splittings have had only one test against measurement (Sakano et al., arXiv:1205.3005)."}, "notes": ["The bands, and so the gap, were made self-consistent with spin–orbit coupling, with no atom moved.", "The crystal has an inversion, which with time reversal keeps every level twofold, so no band's spins are split.", "Coordinates of k are in the reciprocal axes of the conventional cell.", "The remaining notes are on the crystal's structure and ground state.", "The gap in r²SCAN is typically 20 to 30% too narrow, by our tests."], "values": {"r²SCAN_gap_without_the_coupling_eV": 6.03, "r²SCAN_gap_with_the_coupling_eV": 6.03, "valence_top_at": "zone-boundary point k = (0.5, 0.5, −0.5)", "conduction_bottom_at": "Γ", "valence_spin_splitting_meV": 0, "valence_spin_splitting_coefficient_α_eV_Å": 0, "conduction_spin_splitting_meV": 0, "conduction_spin_splitting_coefficient_α_eV_Å": 0}, "structure": {"cell": {"a": 7.017, "b": 7.066, "c": 7.832, "alpha": 93.61, "beta": 103.12, "gamma": 90.01}, "sites": [["Na", "2i", 0.0551, 0.2516, 0.2799], ["Na", "2i", 0.256, 0.4769, 0.0148], ["Na", "2i", 0.4215, 0.7434, 0.7017], ["P", "2i", 0.0405, 0.7369, 0.3187], ["P", "2i", 0.2806, 0.9461, 0.1162], ["P", "2i", 0.3792, 0.2644, 0.6784], ["O", "2i", 0.0431, 0.5623, 0.2016], ["O", "2i", 0.1271, 0.7334, 0.5099], ["O", "2i", 0.132, 0.9133, 0.2424], ["O", "2i", 0.1772, 0.1839, 0.7105], ["O", "2i", 0.2424, 0.8062, 0.962], ["O", "2i", 0.2755, 0.1541, 0.0956], ["O", "2i", 0.3658, 0.2694, 0.4873], ["O", "2i", 0.4415, 0.4381, 0.7968], ["O", "2i", 0.4893, 0.9124, 0.247]], "relaxed_in": "r²SCAN", "starting_structure": "a calculated one from the Materials Project"}, "ground_state": {"method": "r²SCAN", "program": "dft", "energy_above_hull_meV_per_atom": 0, "magnetic_order": "none"}, "notes_on_the_results": {"notes": ["Without the coupling, neither edge is a threefold level that lies clear of the other bands, so no split-off energy is given."]}, "run_times": {"this_property": ["r²SCAN+SOC single point with band energies (30 atoms, 24 k-points, with a search for the band edges over many further k-points): 33 s on 16 vCPUs (AMD EPYC)."]}}